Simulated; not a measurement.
{"formula": "K2LiFeF6", "space_group": "Fm-3m", "property": "effective masses", "method": {"name": "r²SCAN+U without spin–orbit coupling or phonons, as the bare bands' conductivity masses, averaged over each edge's carriers at 300 K", "program": "The DFT code and BoltzTraP2 26.3.1"}, "notes": ["The distance to the next band is the least at one k-point, among the states within 0.1 eV of the edge.", "The masses are averaged over magnetic domains.", "The moments are held in their order, which a real crystal may have lost at 300 K. Another order, even of nearly the same energy, can halve or double a heavy mass.", "Values are capped at 50 mₑ. A heavier mass is only rough, and the interpolation's noise can make it far too light.", "These masses can depend strongly on the U, and with the same U two codes differed by a quarter in one of our tests. Real carriers in such a crystal may hop as small polarons, which are left out.", "The remaining notes are on the crystal's structure and ground state.", "In our tests on five chlorides and bromides, the gap in r²SCAN with a U was up to 1.5 eV too narrow. We have tested no fluoride, whose gap may be several eV too narrow.", "r²SCAN+U can choose the wrong magnetic order, or give one to a crystal that really has none."], "caution": "Some of these results are doubtful; see the notes after them.", "values": {"electron_mass_mₑ": "over 50", "electron_density_of_states_mass_mₑ": 25, "effective_density_of_conduction_states_at_300_K_per_cm3": 3.1e+21, "distance_to_the_next_conduction_band_of_its_spin_eV": 0.0, "hole_mass_mₑ": 2.9, "hole_density_of_states_mass_mₑ": 4.6, "effective_density_of_valence_states_at_300_K_per_cm3": 2.5e+20, "distance_to_the_next_valence_band_of_its_spin_eV": 0.2}, "structure": {"cell": {"a": 7.987}, "sites": [["K", "8c", 0.25, 0.25, 0.25], ["Li", "4a", 0, 0, 0], ["Fe", "4b", 0.5, 0.5, 0.5], ["F", "24e", 0.2568, 0, 0]], "relaxed_in": "r²SCAN+U (U = 2.5 eV on Fe)", "starting_structure": "a calculated one from the Materials Project"}, "ground_state": {"method": "r²SCAN+U", "program": "dft", "energy_above_hull_meV_per_atom": 0, "magnetic_order": "antiferromagnetic"}, "notes_on_the_results": {"notes": ["Electrons: 54 mₑ in all directions. Their density-of-states mass, with all bands and valleys, is 25.1 mₑ. At the edge's own wavevector, the next band of its spin lies 0.06 eV higher. Among the states within 0.1 eV of the edge, that vertical distance falls to zero.", "The magnetic cell is twice as large as the crystal's primitive cell. That folds the bands, so the next band can be the same one, brought from another wavevector."], "on_the_method": {"known_error": "We have no test on magnets or on bands as narrow as its electrons', whose masses depend strongly on the functional and the U, and whose real carriers often hop as small polarons."}}, "run_times": {"this_property": ["r²SCAN+U single point with band energies, 6 runs (20 atoms, 216 k-points, spin-polarised): from 14 s (bands at 2 k-points) to 84 s (bands at 320 k-points) on 16 vCPUs (Intel Xeon), summing to 3.9 min.", "BoltzTraP2, band interpolation and Boltzmann transport (20 atoms, 10 bands, 193 irreducible k-points): 6 s on 4 vCPUs (Intel Xeon).", "Together these used 63 vCPU-minutes."]}}